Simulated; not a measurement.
{"formula": "Y4SbAsTe2", "space_group": "P2/m", "property": "Bader charges", "method": {"name": "r²SCAN+rVV10, with Bader's analysis of the density", "program": "our DFT code", "known_error": "In our tests on over 100 crystals, our DFT code's and VASP's mean charges of an element differed by 0.01 e in the median, and by about 0.3 e at most, in perchlorates, where our DFT code's match a calculation with all the electrons."}, "notes": ["Sites are numbered by element in the order of the structure's list, and are given only where an element's atoms differ by 0.05 e or more.", "A Bader charge is not an oxidation state: in a salt it's usually smaller, and in an alloy it also counts how the atoms share the space.", "Our own script averages the atoms' charges, and gives any maximum of the density on a bond between two like atoms of a non-metal or metalloid to those atoms.", "Electrons between the atoms, as in an electride, count as an atom's unless the density has a maximum there.", "The values leave out spin–orbit coupling."], "values": {"mean_charges_e": {"Y": 1.71, "Sb": -1.88, "As": -2.03, "Te": -1.47}, "charges_of_unlike_sites_e": {"Te1": -1.44, "Te2": -1.5}, "mean_basin_volumes_Å3": {"Y": 16.7, "Sb": 40.3, "As": 35.1, "Te": 41.0}}, "structure": {"cell": {"a": 7.42, "b": 4.272, "c": 7.483, "beta": 109.11}, "sites": [["Y", "2m", 0.2702, 0, 0.7765], ["Y", "2n", 0.2551, 0.5, 0.231], ["Sb", "1a", 0, 0, 0], ["As", "1e", 0.5, 0.5, 0], ["Te", "1f", 0, 0.5, 0.5], ["Te", "1g", 0.5, 0, 0.5]], "relaxed_in": "r²SCAN+rVV10", "starting_structure": "a calculated one from the Alexandria database"}, "ground_state": {"method": "r²SCAN+rVV10", "program": "our DFT code", "energy_above_hull_meV_per_atom": 18, "magnetic_order": "none"}, "run_times": {"this_property": ["Our DFT code, r²SCAN+rVV10 single point with Bader charges (8 atoms, 384 k-points): 25 s on 16 vCPUs (Intel Xeon)."]}}